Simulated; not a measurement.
{"formula": "Y2Ag3AuAl4", "space_group": "P-4m2", "property": "optical response and colour of a metal", "method": {"name": "r²SCAN", "program": "dft", "known_error": "In our tests on 21 metals, its reflectance near 633 nm missed the measured one by 4 percentage points in the median, but by 19 to 28 in copper, TiN and AuAl₂, and in an earlier test by 38 in VN."}, "notes": ["The spectrum is that of independent particles, without local fields or spin–orbit coupling. The free electrons' damping isn't calculated, but taken as 0.1 eV. The transitions between bands are smeared by 0.1 eV, and their lifetimes, which would smooth peaks and dips, are left out.", "A reflectance is a flat surface's at normal incidence, and the colour is that of its mirror reflection in daylight. They and ε are means over polarisations. The film is free-standing and has that mean ε, and the sunlight is AM1.5G. The sphere is far smaller than the wavelength, and a value for a range is a mean over photon energy. The dip is the lowest clear local minimum from 390 to 750 nm, and its place is only rough.", "r²SCAN puts the filled d bands of Ag too high, so any transitions from them begin too low, in a true metal by some tenths of an eV.", "The lowest plasmon is taken as the first energy at which ε₁ rises through zero with an ε₂ under 2, or under 5 if that zero is sharp. The strongest peak of energy loss can lie far higher. Over 8 eV ε₁ often grazes zero, so the plasmon can be many eV wide, and another zero could have counted. Its energy hasn't been tested against measurement."], "values": {"unscreened_plasma_energy_of_free_electrons_eV": 5.53, "least_unscreened_plasma_energy_over_polarisations_eV": 5.02, "polarisation_of_plasmon_and_onset": "across c", "lowest_plasmon_eV": 11.89, "interband_onset_eV": null, "reflectance_percent": {"450 nm": 45, "550 nm": 41, "633 nm": 57, "650 nm": 62}, "permittivity_at_633_nm": {"ε1": -5.4, "ε2": 7.7}, "dip_in_reflectance": {"wavelength_nm": 540, "reflectance_percent": 41}, "interband_ε2": {"0.5 eV": 54, "0.75 eV": 36, "1 eV": 26, "1.25 eV": 20, "1.5 eV": 17, "2 eV": 7.3, "3 eV": 11, "5 eV": 6.4}, "plasmonic_quality_−ε1/ε2_at_633_nm": 0.71, "colour_CIELAB": {"L*": 72, "a*": 10, "b*": 0, "C*": 10}, "sunlight_absorbed_by_an_opaque_piece_percent": 36, "daylight_through_a_10_nm_film_percent": 43, "width_of_hyperbolic_range_eV": 0.0, "absorption_of_a_small_sphere_in_water_um2_per_um3": {"400 to 700 nm": 24, "700 to 1350 nm": 5.0}, "mean_interband_ε2_from_800_to_2500_nm": 29}, "structure": {"cell": {"a": 4.289, "c": 10.717}, "sites": [["Y", "2g", 0, 0.5, 0.2488], ["Ag", "1a", 0, 0, 0], ["Ag", "2g", 0, 0.5, 0.6363], ["Au", "1b", 0.5, 0.5, 0], ["Al", "1c", 0.5, 0.5, 0.5], ["Al", "1d", 0, 0, 0.5], ["Al", "2g", 0, 0.5, 0.8679]], "relaxed_in": "r²SCAN", "starting_structure": "a calculated one from the Alexandria database"}, "ground_state": {"method": "r²SCAN", "program": "dft", "energy_above_hull_meV_per_atom": 66, "magnetic_order": "none"}, "notes_on_the_results": {"notes": ["The free electrons' plasma energy is 5.53 eV (5.8 across c and 5.0 along c). The plasmon is given for light polarised across c, where the crystal conducts best. That polarisation's ε₁ first rises through zero at 2.35 eV, but with an ε₂ of 11 that is too damped to count as a plasmon. The lowest zero that is sharp, or has little loss, is the plasmon at 11.89 eV.", "Up to 8 eV, the mean ε₂ of the transitions between bands has a local peak of 12 at 3.6 eV. For light polarised across c, the ε₂ of the transitions between bands is already over 1 at 0.3 eV, the lowest energy that is looked at, so no onset is given. A clear window, in which it stays under 1 just above the plasmon, is looked for only where the plasmon lies under 5 eV.", "Between 0.5 and 5 eV, a small sphere of it in water absorbs with its most prominent peak at 2.04 eV, where its cross-section for each volume is 28 μm² per μm³ and ε is −3.7 + 6.6i for the polarisation that absorbs most. By 5 eV that cross-section has risen further, to 83. The sphere's plasmon needs ε₁ near −3.5 and a small ε₂.", "From 2.49 eV to 3.12 eV, ε₁ is negative for one polarisation and positive for another, and that is the widest of several such stretches. But to count as hyperbolic it has to be larger in size than ε₂ in both, and no such range is 0.05 eV wide. Within that stretch it comes nearest at 2.76 eV, where ε is −1.1 + 11i across c and 1.5 + 12i along c."]}, "run_times": {"this_property": ["r²SCAN single point with independent-particle optics (10 atoms, 294 k-points, 147-point k-mesh for the optics, 125 bands, k·p interpolation between the k-points): 64 s on 4 vCPUs (AMD EPYC)."]}}